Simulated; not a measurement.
{"formula": "KLi2PSe4", "space_group": "I-42m", "property": "Bader charges", "method": {"name": "r²SCAN+rVV10, with Bader's analysis of the density", "program": "our DFT code", "known_error": "In our tests on over 100 crystals, our DFT code's and VASP's mean charges of an element differed by 0.01 e in the median, and by about 0.3 e at most, in perchlorates, where our DFT code's match a calculation with all the electrons."}, "notes": ["A Bader charge is not an oxidation state: in a salt it's usually smaller, and in an alloy it also counts how the atoms share the space.", "Our own script averages the atoms' charges, and gives any maximum of the density on a bond between two like atoms of a non-metal or metalloid to those atoms.", "The remaining notes are on the crystal's structure and ground state.", "The gap in r²SCAN+rVV10 is typically 20 to 30% too narrow, by our tests."], "values": {"mean_charges_e": {"K": 0.8, "Li": 0.89, "P": 0.57, "Se": -0.79}, "mean_basin_volumes_Å3": {"K": 20.1, "Li": 4.2, "P": 14.7, "Se": 37.8}}, "structure": {"cell": {"a": 6.828, "c": 8.338}, "sites": [["K", "2a", 0, 0, 0], ["Li", "4d", 0, 0.5, 0.25], ["P", "2b", 0, 0, 0.5], ["Se", "8i", 0.1886, 0.1886, 0.3496]], "relaxed_in": "r²SCAN+rVV10", "starting_structure": "a calculated one from the Alexandria database"}, "ground_state": {"method": "r²SCAN+rVV10", "program": "our DFT code", "energy_above_hull_meV_per_atom": 0, "magnetic_order": "none"}, "run_times": {"this_property": ["Our DFT code, r²SCAN+rVV10 single point with Bader charges (8 atoms, 192 k-points): 33 s on 4 vCPUs (Intel Xeon)."]}}